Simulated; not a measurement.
{"formula": "ZrIrGa", "space_group": "P-62m", "property": "electric field gradients and quadrupole couplings", "method": {"name": "r²SCAN", "program": "dft", "known_error": "These runs use's own PAW data, which differ from the ground state's."}, "notes": ["The gradients are for atoms at rest. Vzz is the tensor's principal value of largest size. A coupling is the size of eQVzz/h, for the isotope's tabulated quadrupole moment Q (Stone, IAEA, INDC(NDS)-0833, 2021). A site's number counts its element's sites in the structure's order.", "Spin–orbit coupling is left out, which can move the gradients at and beside Ir. In our tests it moved some heavy elements' by next to nothing, and Bi's in Bi₂Se₃ by over half."], "caution": "Some of these results are doubtful; see the notes after them.", "structure": {"cell": {"a": 7.205, "c": 3.435}, "sites": [["Zr", "3f", 0.3968, 0, 0], ["Ir", "1a", 0, 0, 0], ["Ir", "2d", "1/3", "2/3", 0.5], ["Ga", "3g", 0.7326, 0, 0.5]], "relaxed_in": "r²SCAN", "starting_structure": "a calculated one from the Alexandria database"}, "values": {"sites": {"Zr": {"Vzz_1e21_V_per_m2": 3.36, "asymmetry": 0.51, "isotope": "91Zr", "quadrupole_coupling_size_MHz": 14.3, "highest_NQR_line_MHz": 4.1}, "Ir1": {"Vzz_1e21_V_per_m2": 31.4, "asymmetry": 0.0, "Vzz_axis": "along c", "isotope": "191Ir", "quadrupole_coupling_size_MHz": 619, "highest_NQR_line_MHz": 310}, "Ir2": {"Vzz_1e21_V_per_m2": 40.0, "asymmetry": 0.0, "Vzz_axis": "along c", "isotope": "191Ir", "quadrupole_coupling_size_MHz": 789, "highest_NQR_line_MHz": 394}, "Ga": {"Vzz_1e21_V_per_m2": 3.29, "asymmetry": 0.17, "isotope": "69Ga", "quadrupole_coupling_size_MHz": 13.6, "highest_NQR_line_MHz": 6.83}}}, "ground_state": {"method": "r²SCAN", "program": "dft", "energy_above_hull_meV_per_atom": 0, "magnetic_order": "none"}, "notes_on_the_results": {"notes": ["By Löwdin's projections in the DFT code, Ir1's d orbitals hold 8.06 electrons, and dxy + dx²−y² − (dxz + dyz)/2 − dz² is 0.00, with z along the axis of Vzz; Ir2's d orbitals hold 8.02 electrons, and dxy + dx²−y² − (dxz + dyz)/2 − dz² is +0.01, with z along the axis of Vzz. These counts move charge from anions to cations, so they compare only between sites with like neighbours, and to about 0.03 electron. A positive imbalance makes Vzz more positive, but uneven p orbitals, which aren't counted, often outweigh it.", "The gradient at Ir1 and Ir2 is less sure than the known error says.", "At Zr and Ga, a coarser mesh of k-points may change the gradient by up to a quarter, or by 0.04 × 10²¹ V/m² where it is small."]}, "run_times": {"this_property": ["r²SCAN single point with electric field gradients (9 atoms, 3,456 k-points): 58 s on 4 vCPUs (Intel Xeon).", "r²SCAN single point with electric field gradients on a coarser k-mesh as a check (9 atoms, 1,539 k-points): 79 s on 4 vCPUs (Intel Xeon).", "r²SCAN single point (9 atoms, 686 k-points): 23 s on 4 vCPUs (AMD EPYC).", "Together these used 11 vCPU-minutes."]}}